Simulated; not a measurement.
{"material": "amorphous Ge₃₀As₁₁Se₅₂S₇", "family": "selector and phase-change alloys", "design": {"base": "Se", "second": "As", "second_percent": 11, "third": "S", "third_percent": 7, "fourth": "Ge", "fourth_percent": 30}, "nominal_atomic_percent": {"As": 11.0, "Ge": 30.0, "S": 7.0, "Se": 52.0}, "method": "A learned potential (a NEP) cooled 6 melts of about 100 atoms (starting temperature 1200 K) at 0.7 K/ps, under 0.3 GPa, and another, PET-MAD, annealed them. r²SCAN+rVV10 then relaxed each glass's atoms and volume at 0 K. The melts were cooled under a load, which was chosen to bring six trial glasses near their measured densities. So fast a quench leaves more disorder than a real glass has, and the composition may really crystallise or unmix. VASP then calculated the cells in r²SCAN+rVV10 at one k-point, without spin. A cell counts as relaxed if no force is over 0.15 eV/Å. A learned potential proposes how the ions follow a strain or a field, and directions in which it slides are pinned. That can leave one cell's modulus a fifth too high. The moduli are Voigt's averages, an upper bound. Neighbours are counted within 0.4 Å of the sum of their covalent radii but not across four-membered rings, and their means are over the atoms. The mean bond length averages each kind of bond's median. The formation energy is from the elements' crystals and molecules, whose runs had their own cutoff and k-meshes, with no correction. The electrons' responses are plain r²SCAN's. The spectrum is of independent electrons on a finer mesh, with the empty bands raised by HSE06's shift. Tauc's line is fitted where α is 100,000 to 400,000 per cm. The index is at 1550 nm, from that spectrum alone. The index leaves out the defects' absorption, below the Tauc gap or under 0.25 eV in r²SCAN. A nearly gapless cell's index can be a fifth from the others'.", "check_against_measurements": {"summary": "Against measurements on chalcogenide films and glasses, this method's mean error, and its root-mean-square error in a change, were: density 3% low and 4% (32 cases, and 1 with no value); Young's modulus 14% low and 20% (32 cases); index 7% high and 11% (18 cases); dielectric constant κ 4% high and 24% (8 cases, and 2 with no value); Tauc gap 22% low and 29% (27 cases). Over amorphous materials of all sorts, they were 1% high and 2% for 50 bond lengths, and 1% high and 13% for 53 coordination numbers. Between like materials the Tauc gap did no better than predicting no change. There were too few cases to judge dielectric constant κ. No formation energy or thermal conductivity was compared.", "properties": {"density": {"bar": "met", "least_change_taken_as_resolved": "10%"}, "Young's modulus": {"bar": "missed, with an error in a change of 20%, against a bar of 13% and 44% for predicting no change", "least_change_taken_as_resolved": "22%"}, "refractive index": {"bar": "missed, with an error in a change of 11%, against a bar of 3.5% and 22% for predicting no change", "least_change_taken_as_resolved": "13%"}, "mean bond length": {"bar": "missed, with an error in a change of 2.7% among films, against a bar of 2% and 22% for predicting no change", "least_change_taken_as_resolved": "4%"}, "mean coordination number": {"bar": "missed, with an error in a change of 13% (15% among films), against a bar of 10% and 69% for predicting no change", "least_change_taken_as_resolved": "17%"}}, "failed": {"Tauc gap, between like materials": "an error in a change of 29%, against a bar of 9% and 24% for predicting no change"}}, "remarks": ["Tauc's line is fitted to the cells' mean r²SCAN spectrum of independent electrons, raised by that much, where α is 100,000 to 400,000 cm⁻¹."], "density_g_per_cm3": {"mean": 4.208, "standard_error": 0.022, "cells": 6}, "youngs_modulus_gpa": {"mean": 19.834, "standard_error": 0.764, "cells": 6}, "refractive_index": {"mean": 2.638, "standard_error": 0.029, "cells": 4}, "static_dielectric_constant": {"mean": 9.491, "standard_error": 0.359, "cells": 4}, "tauc_gap_ev": {"mean": 1.597, "standard_error": 0.041, "cells": 4}, "mean_coordination": {"mean": 2.689, "standard_error": 0.009, "cells": 6}, "mean_bond_length_angstrom": {"mean": 2.384, "standard_error": 0.001, "cells": 6}, "formation_energy_ev_per_atom": {"mean": -0.171, "standard_error": 0.003, "cells": 6}, "reuss_lower_bound_on_youngs_modulus_gpa": 17.848, "neighbours": {"As": {"As": {"number": 0.545, "median_distance_angstrom": 2.521}, "Ge": {"number": 0.742, "median_distance_angstrom": 2.493}, "S": {"number": 0.061, "median_distance_angstrom": 2.29}, "Se": {"number": 1.667, "median_distance_angstrom": 2.412}}, "Ge": {"As": {"number": 0.274, "median_distance_angstrom": 2.493}, "Ge": {"number": 0.123, "median_distance_angstrom": 2.488}, "S": {"number": 0.453, "median_distance_angstrom": 2.246}, "Se": {"number": 2.966, "median_distance_angstrom": 2.384}}, "S": {"As": {"number": 0.095, "median_distance_angstrom": 2.29}, "Ge": {"number": 1.929, "median_distance_angstrom": 2.246}}, "Se": {"As": {"number": 0.354, "median_distance_angstrom": 2.412}, "Ge": {"number": 1.707, "median_distance_angstrom": 2.384}}}, "spectrum": {"note": "Near and below the gap it includes the defect states that so fast a quench leaves.", "photon_energy_ev": [0.6, 1.1, 1.6, 2.1, 2.6, 3.1, 3.6, 4.1, 4.6], "epsilon_2": [0.0, 0.008, 0.333, 1.389, 3.241, 5.277, 6.294, 6.881, 7.634]}, "notes_on_the_results": {"remarks": ["HSE06's highest filled and lowest empty levels at Γ, which may be a defect's, lie 1.40, 1.61, 1.45, 1.13 eV apart in the cells. It puts the six levels on each side of the gap 0.51 eV further apart, on average, than r²SCAN does.", "The cells' own indices are 2.629, 2.631, 2.714, 2.576, and those cells' mean density is 4.205 g/cm³."]}, "run_times": ["melt and quench on a learned NEP in LAMMPS, and an anneal on PET-MAD-S 1.6, 6 runs (96 to 102 atoms): 746 to 1,309 s each on 4 vCPUs (AMD EPYC, Intel Xeon).", "r²SCAN+rVV10 relaxation in VASP, 6 runs (96 to 102 atoms): 587 to 2,368 s each on 16 vCPUs (AMD EPYC, Intel Xeon).", "r²SCAN response to a field in VASP, 4 runs (96 to 102 atoms): 1,325 to 2,549 s each on 16 vCPUs (AMD EPYC, Intel Xeon).", "r²SCAN+rVV10 force constants in VASP, 4 runs (96 to 102 atoms): 668 to 931 s each on 16 vCPUs (AMD EPYC, Intel Xeon).", "r²SCAN+rVV10 elastic constants in VASP, 6 runs (96 to 102 atoms): 798 to 1,647 s each on 16 vCPUs (AMD EPYC, Intel Xeon).", "HSE06 levels in VASP, 4 runs (96 to 102 atoms): 148 to 238 s each on 16 vCPUs (AMD EPYC, Intel Xeon).", "r²SCAN optical spectrum in VASP, 4 runs (96 to 102 atoms): 532 to 924 s each on 16 vCPUs (AMD EPYC, Intel Xeon)."]}